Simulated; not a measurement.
{"formula": "LaScW2C3", "space_group": "Cm", "property": "Bader charges", "method": {"name": "r²SCAN, with Bader's analysis of the density", "program": "our DFT code", "known_error": "In our tests on over 100 crystals, our DFT code's and VASP's mean charges of an element differed by 0.01 e in the median, and by about 0.3 e at most, in perchlorates, where our DFT code's match a calculation with all the electrons."}, "notes": ["Sites are numbered by element in the order of the structure's list, and are given only where an element's atoms differ by 0.05 e or more.", "A Bader charge is not an oxidation state: in a salt it's usually smaller, and in an alloy it also counts how the atoms share the space.", "Our own script averages the atoms' charges, and gives any maximum of the density on a bond between two like atoms of a non-metal or metalloid to those atoms.", "Electrons between the atoms, as in an electride, count as an atom's unless the density has a maximum there.", "The values leave out spin–orbit coupling."], "structure": {"cell": {"a": 11.918, "b": 3.333, "c": 5.773, "beta": 113.93}, "sites": [["La", "2a", 0, 0, 0], ["Sc", "2a", 0.2181, 0, 0.6448], ["W", "2a", 0.4383, 0, 0.4747], ["W", "2a", 0.7563, 0, 0.1167], ["C", "2a", 0.3466, 0, 0.0685], ["C", "2a", 0.6051, 0, 0.7715], ["C", "2a", 0.8428, 0, 0.5286]], "relaxed_in": "r²SCAN", "starting_structure": "a calculated one from the Open Quantum Materials Database"}, "values": {"mean_charges_e": {"La": 1.44, "Sc": 1.69, "W": 1.06, "C": -1.75}, "charges_of_unlike_sites_e": {"W1": 1.1, "W2": 1.02, "C1": -1.71, "C2": -1.77, "C3": -1.78}, "mean_basin_volumes_Å3": {"La": 19.8, "Sc": 11.0, "W": 16.7, "C": 13.5}}, "ground_state": {"method": "r²SCAN", "program": "our DFT code", "energy_above_hull_meV_per_atom": 106, "magnetic_order": "none"}, "run_times": {"this_property": ["Our DFT code, r²SCAN single point with Bader charges (7 atoms, 972 k-points): 17 s on 16 vCPUs (Intel Xeon)."]}}